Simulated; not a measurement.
{"material": "amorphous Nb₇₈Ge₂₂", "nominal_atomic_percent": {"Ge": 22.0, "Nb": 78.0}, "how_its_cells_were_made": "The learned potential PET-MAD-S 1.6 cooled 6 melts of about 100 atoms (starting temperature 2100 to 2500 K) at 16 to 20 K/ps, with its pressure corrected to DFT's, to 45% of their starting temperature, and then to 300 K in a few ps. VASP, in r²SCAN at one k-point, without spin, then relaxed each glass's atoms and volume at 0 K. So fast a quench leaves more disorder than a real glass has, and the composition may really crystallise or unmix.", "cell": "Number 5 of 6. One cell's values scatter about the glass's.", "atoms_in_the_cell": {"Ge": 22, "Nb": 78}, "structure": {"method": "A learned potential's quench, relaxed in r²SCAN by VASP.", "cubic_cell_side_angstrom": 12.099, "positions_angstrom": {"Ge": [[1.96, 2.53, 9.37], [5.25, 1.66, 10.77], [7.63, 11.31, 0.04], [1.64, 10.81, 3.56], [8.53, 4.43, 4.66], [7.79, 4.5, 0.48], [0.74, 4.27, 11.31], [4.15, 9.84, 10.16], [5.55, 7.31, 3.19], [10.26, 1.64, 10.3], [9.17, 8.5, 6.39], [3.93, 8.0, 6.41], [5.66, 0.95, 7.18], [0.15, 5.94, 3.16], [1.81, 4.09, 4.54], [3.17, 11.7, 5.25], [7.18, 4.43, 8.19], [12.06, 9.29, 0.61], [5.97, 2.1, 3.75], [3.24, 5.27, 9.51], [11.32, 2.04, 2.08], [3.01, 1.57, 1.07]], "Nb": [[2.63, 4.26, 7.16], [0.17, 0.63, 8.76], [0.11, 6.19, 9.67], [4.25, 8.72, 1.05], [9.01, 4.14, 10.02], [6.73, 8.99, 11.42], [11.5, 8.71, 10.04], [11.03, 3.45, 4.36], [11.62, 11.27, 2.22], [10.46, 7.92, 2.29], [11.6, 3.55, 8.99], [4.52, 2.9, 8.58], [12.07, 6.58, 0.52], [0.3, 11.94, 5.71], [4.36, 10.5, 7.42], [1.49, 10.37, 8.72], [10.2, 0.66, 4.03], [8.53, 10.72, 4.9], [8.59, 2.68, 2.45], [2.47, 6.26, 11.86], [9.99, 1.05, 7.24], [6.37, 9.81, 2.61], [5.75, 2.61, 1.14], [11.21, 9.46, 4.7], [3.01, 6.14, 2.61], [3.66, 2.22, 5.33], [8.77, 8.81, 9.04], [2.2, 11.14, 1.0], [1.45, 1.49, 3.46], [2.58, 7.87, 8.69], [7.35, 6.59, 9.88], [4.28, 5.62, 5.08], [7.65, 1.88, 8.68], [5.1, 6.0, 7.81], [5.27, 5.75, 0.79], [6.25, 11.49, 9.65], [10.45, 3.62, 0.12], [2.06, 8.86, 11.36], [1.66, 9.54, 6.04], [2.91, 0.2, 10.37], [8.34, 7.74, 3.96], [7.43, 0.31, 2.49], [9.87, 0.45, 0.64], [0.57, 2.37, 6.44], [0.13, 5.2, 6.72], [11.9, 11.31, 11.02], [5.02, 11.57, 0.27], [7.84, 1.86, 11.56], [5.96, 4.24, 10.54], [5.9, 8.61, 8.47], [7.6, 7.28, 1.26], [6.01, 3.71, 5.93], [0.66, 1.63, 11.88], [8.02, 1.61, 5.46], [4.24, 0.15, 2.86], [7.57, 11.1, 7.31], [9.55, 3.78, 6.97], [9.8, 6.28, 8.2], [7.52, 6.32, 6.4], [9.55, 9.36, 11.97], [11.84, 8.01, 7.24], [4.7, 7.18, 10.66], [1.68, 6.91, 5.25], [9.02, 10.19, 2.38], [1.41, 8.39, 2.67], [10.69, 10.53, 7.45], [6.4, 8.78, 5.62], [9.18, 11.38, 9.87], [1.14, 3.84, 1.77], [2.88, 0.73, 7.57], [9.64, 6.56, 11.4], [10.45, 6.37, 5.17], [5.87, 11.59, 4.94], [3.87, 9.29, 4.05], [6.52, 4.85, 3.05], [3.41, 3.71, 11.75], [3.86, 3.49, 2.85], [9.73, 5.27, 2.35]]}}, "density": {"method": "The volume that VASP's r²SCAN gave after the learned potential's quench.", "known_error": "Against 31 measured amorphous metals it was 3% high on average, and its root-mean-square error in a change was 9%.", "g_per_cm3": 8.29}, "resistivity": {"method": "Calculated by the Kubo–Greenwood formula, in r²SCAN without spin, by our plane-wave PAW DFT code, at 500 eV on a shifted 3×3×3 mesh. The formula's delta function is broadened to a half-width of 0.1 eV at 1/e of its height. The conductivity is averaged over the axes. The structure is VASP's relaxed one, with no thermal motion, so the temperature enters only by the Fermi function. Spin–orbit coupling, localisation beyond the cell, and a real sample's impurities, voids and surfaces are left out.", "known_error": "It narrowly missed our bar on 93 measured amorphous metals with under 40% of Mn, Fe and Co. It was about 10% low on average, and the root-mean-square error of the logarithm was 26% (32% among films), against 53% for one constant. By a split made afterwards, the 71 that are based on transition metals give 21% against 28%, with 83% of clearly different pairs in the right order, where our bar is 85%. All ten that measure over 300 µΩ cm came out at 0.4 to 0.7 of that. Only one of the 93 held nitrogen, and none was a boride or phosphide of an early transition metal.", "at_300_k_microohm_cm": 151.0, "at_other_broadenings_microohm_cm": {"0.05 eV": 153.0, "0.2 eV": 151.0, "0.4 eV": 148.0}, "notes_on_the_results": {"cautions": ["Among the checked alloys that were calculated at 100 to 200 µΩ cm, one constant did as well as this method (22%), so a small difference from another such alloy may not be real."]}}, "density_of_states": {"method": "Our sums over the same levels, in r²SCAN without spin, by our plane-wave PAW DFT code, each broadened by exp(−x²/s²) with s = 0.15 eV, and counting both spins.", "known_error": "It wasn't checked against measurements. A measured Sommerfeld coefficient is larger than the bare one, by the electrons' coupling to vibrations and spins.", "at_the_fermi_level_per_ev_and_atom": 0.72}, "run_times": ["r²SCAN ground state and Kubo–Greenwood sums in our DFT code (100 atoms): 352 s on 16 vCPUs (AMD EPYC)."]}